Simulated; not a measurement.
{"formula": "Tl2MgNiF6", "space_group": "Fm-3m", "property": "band gap", "method": {"name": "HSE06, without phonons or spin–orbit coupling, but for the values that name the coupling", "program": "dft", "known_error": "In our tests on 44 magnetic insulators of 3d metals, HSE06 missed the measured gap, mostly an edge of absorption, by 0.7 eV on average, and was usually too wide."}, "notes": ["Whether the gap is direct is judged in the zone of the magnetic cell, which is twice as large as the crystal's primitive cell and folds its bands.", "Excitations within a partly filled d shell can absorb light far below this gap.", "That is with the moments along c, and is only an estimate, since a magnet's band edges may be other states in the two methods.", "The remaining notes are on the crystal's structure and ground state.", "r²SCAN+U can choose the wrong magnetic order, or give one to a crystal that really has none."], "values": {"band_gap_eV": 4.72, "gap_type": "direct", "least_direct_gap_eV": 4.72, "band_gap_with_spin_orbit_eV": 4.66, "sizes_of_the_largest_moments_within_atomic_spheres_μB": {"Ni": 1.78}}, "structure": {"cell": {"a": 8.17}, "sites": [["Tl", "8c", 0.25, 0.25, 0.25], ["Mg", "4a", 0, 0, 0], ["Ni", "4b", 0.5, 0.5, 0.5], ["F", "24e", 0.2488, 0, 0]], "relaxed_in": "r²SCAN+U (U = 2.4 eV on Ni)", "starting_structure": "a calculated one from the Alexandria database"}, "ground_state": {"method": "r²SCAN+U", "program": "dft", "energy_above_hull_meV_per_atom": 4, "band_gap_eV": 3.9, "band_gap_with_spin_orbit_eV": 3.84, "magnetic_order": "antiferromagnetic"}, "notes_on_the_results": {"notes": ["The gap with spin–orbit coupling is HSE06's, less the 0.06 eV that the coupling takes from the gap in r²SCAN+U on this structure."]}, "run_times": {"this_property": ["HSE06 single point (20 atoms, 32 k-points, spin-polarised): 28 s on 16 vCPUs (Intel Xeon)."]}}